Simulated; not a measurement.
{"formula": "TiO", "space_group": "P-62m", "property": "thermal expansion", "method": {"name": "the quasi-harmonic approximation to first order (Grüneisen's relation), by finite displacements in r²SCAN+U", "program": "The DFT code for the forces and stresses, with our own scripts for the phonons and their sums", "known_error": "In our test of r²SCAN on 24 metals, mostly elements, the mean coefficient near 300 K was typically 10% from the measured one, and nine in ten were within 27%, while along an axis r²SCAN and PBEsol differed by up to 7 × 10⁻⁶/K in seven metals, and by 17 in a layered one."}, "notes": ["The phonons are frozen waves at 4 special wavevectors, in supercells of up to 72 atoms, with the crystal pulled and pushed by up to 0.8%.", "The modes and the stiffness are kept as at 0 K, so above 300 K a real crystal's coefficient usually rises further than these do.", "The full quasi-harmonic approximation, which lets the crystal soften as it swells and here, as a simplification, takes each frequency as a straight line in the strain, is no surer than the first order.", "The listed modes are at the volume of 0 K, and their Grüneisen parameters are for pressure from all sides. A single mode's is less sure than a group's, above all at a low frequency.", "In a metal the axes are much less sure than their mean.", "Left out are defects, melting and other changes of phase, and any anharmonicity beyond the modes' shift with strain.", "The spins are held in their order of 0 K at every temperature, so the change of volume as that order is lost, as in Invar, is left out too, as is their heat capacity.", "Heat's excitation of an ion's low-lying d or f levels isn't calculated, so where such levels are unequally filled the axes can be far off.", "In our test of r²SCAN on magnetic metals, the mean coefficient was 1% too high for Fe, 18% too high for Co, 19% too low for Ni (against values from memory), and 2.4 times the measured one for Cr, which is near its Néel point.", "A mean coefficient is over the directions, and at one temperature unless a range is named. The bulk moduli are Reuss's bound. Those at 0 and 300 K are the static lattice's at those temperatures' volumes, so they have only the softening that comes from swelling. The modes are grouped by frequency, and their Grüneisen parameters are weighted by heat capacity. Those, the thermal pressures and any compliances are at the volume of 0 K with zero-point motion, and the mean coefficient is the thermal pressure over three times the modulus there.", "Wavevectors q are in the reciprocal axes of the conventional cell.", "The remaining notes are on the crystal's structure and ground state.", "r²SCAN+U can choose the wrong magnetic order, or give one to a crystal that really has none.", "A U can give moments to a compound with one d electron that really has none, as it does the metal SrVO₃, and VO₂, whose ions really pair."], "caution": "The crystal's structure or ground state is in some doubt; see the notes after the results.", "values": {"mean_linear_expansion_at_300_K_1e-6_per_K": 8.9, "expansion_by_axis_at_300_K_1e-6_per_K": {"a": 7.5, "b": 7.5, "c": 11.7}, "thermal_pressure_by_axis_at_300_K_MPa_per_K": {"a": 4.5, "b": 4.5, "c": 5.6}, "compliances_at_0_K_per_TPa": {"S11 + S12": 2.48, "S13": -0.64, "S33": 3.12}, "mean_linear_expansion_by_temperature_1e-6_per_K": {"100 K": 2.5, "200 K": 6.6, "300 K": 8.9, "400 K": 10.0, "500 K": 10.6, "700 K": 11.3, "1000 K": 11.7, "1300 K": 11.9}, "mean_linear_expansion_from_300_to_1000_K_1e-6_per_K": 10.9, "fully_quasi_harmonic_expansion_at_300_K_1e-6_per_K": 9.3, "electrons_part_of_expansion_1e-6_per_K": 0.1, "mean_gruneisen_parameter_at_300_K": 1.63, "mean_frequency_by_half_of_the_modes_cm-1": {"lower": 253, "upper": 502}, "gruneisen_parameter_by_half_of_the_modes": {"lower": 1.5, "upper": 1.8}, "part_of_mean_expansion_by_half_of_the_modes_1e-6_per_K": {"lower": 4.8, "upper": 4.0}, "thermal_pressure_at_300_K_MPa_per_K": 4.8, "zero_point_swelling_percent_of_volume": 0.95, "volume_at_300_K_Å3_per_atom": 10.62, "density_at_300_K_g_per_cm3": 4.99, "static_bulk_modulus_GPa": 189, "bulk_modulus_at_0_K_GPa": 182, "bulk_modulus_at_300_K_GPa": 179, "heat_capacity_at_constant_pressure_at_300_K_J_per_K_mol_atoms": 19.2, "specific_heat_at_300_K_J_per_g_K": 0.6, "electrons_part_of_heat_capacity_J_per_K_mol_atoms": 0.1, "calculated_wavevectors": [{"at": "q = (0, 0, 1/6)", "percent_of_zone": 16.7, "modes_as_cm-1_and_gruneisen_parameter": [[99, 1.8], [99, 1.8], [150, 1.7], [259, 0.96], [264, 2.16], [264, 2.16], [319, 1.82], [328, 1.26], [328, 1.26], [444, 1.99], [444, 1.99], [469, 1.87], [469, 1.87], [496, 1.14], [533, 1.94], [538, 1.85], [564, 1.47], [564, 1.47]]}, {"at": "q = (1/2, 0, 1/6)", "percent_of_zone": 50.0, "modes_as_cm-1_and_gruneisen_parameter": [[170, 1.49], [196, 1.29], [207, 0.93], [210, 1.01], [231, 0.97], [242, 1.68], [300, 1.91], [303, 1.6], [329, 1.81], [448, 1.88], [458, 1.99], [473, 1.82], [476, 1.93], [501, 1.82], [507, 2.0], [555, 1.62], [560, 1.39], [569, 1.33]]}, {"at": "A", "percent_of_zone": 8.3, "modes_as_cm-1_and_gruneisen_parameter": [[227, 2.06], [238, 1.97], [238, 1.97], [264, 1.29], [264, 1.29], [265, 1.2], [265, 1.2], [329, 1.05], [410, 1.6], [428, 2.29], [428, 2.29], [462, 1.77], [462, 1.63], [462, 1.63], [529, 1.06], [570, 1.97], [579, 1.3], [579, 1.3]]}, {"at": "L", "percent_of_zone": 25.0, "modes_as_cm-1_and_gruneisen_parameter": [[208, 4.55], [240, 1.25], [241, 1.83], [252, 1.18], [253, 1.77], [258, 0.9], [278, 1.05], [356, 1.15], [391, 1.37], [430, 2.1], [439, 2.14], [441, 2.08], [445, 1.8], [490, 1.93], [507, 1.6], [567, 1.24], [581, 1.45], [582, 1.25]]}]}, "measured": ["Measured on TiO (cubic, Fm-3m): density 4.917 g/cm³ (298 K, macroscopic density, quenched from 1000 C, vacancy-containing).", "Measured on TiO (cubic, Fm-3m): density 4.95 g/cm³ (298 K).", "Measured on TiO (NaCl structure, Fm-3m): density 4.93 g/cm³ (about 16% of lattice sites vacant).", "Measured on TiO (halite type, Fm-3m): heat capacity 40.2 J/(mol K).", "Measured on TiO (α): heat capacity 20 J/(K·mol of atoms) (298 K).", "Measured on TiO (α): heat capacity 9.55 cal/(mol K), or 20 J/(K·mol of atoms) (298 K).", "Measured on TiO (halite type, Fm-3m): linear thermal expansion coefficient 9.19 10⁻⁶/K.", "Measured on TiO (phase not stated): linear thermal expansion coefficient 7.6 10⁻⁶/K.", "Measured on TiO (cubic NaCl type, Fm-3m): linear thermal expansion coefficient 7.6 10⁻⁶/K.", "Measured on TiO (cubic, Fm-3m): linear thermal expansion coefficient 7.6 10⁻⁶/K (293 to 333 K, quenched from 1000 C, vacancy-containing, X-ray powder diffraction).", "Measured on TiO (NaCl type, Fm-3m): linear thermal expansion coefficient 12.3 10⁻⁶/K.", "Measured on TiO (phase not stated): linear thermal expansion coefficient 9.01 10⁻⁶/K (273 to 1073 K).", "Measured on TiO (Fm-3m): volume 9.11 Å³/atom (diffraction)."], "structure": {"cell": {"a": 5.009, "c": 2.893}, "sites": [["Ti", "1a", 0, 0, 0], ["Ti", "2d", "1/3", "2/3", 0.5], ["O", "3f", 0.3917, 0, 0]], "relaxed_in": "r²SCAN+U (U = 1.4 eV on Ti)", "starting_structure": "a calculated one from the Materials Project"}, "ground_state": {"method": "r²SCAN+U", "program": "dft", "energy_above_hull_meV_per_atom": 13, "magnetic_order": "antiferromagnetic"}, "notes_on_the_results": {"notes": ["As a check, a set that samples the zone more coarsely (2 special wavevectors, in supercells of up to 24 atoms) gives a mean coefficient of 8.7 × 10⁻⁶/K and a mean Grüneisen parameter of 1.60. Along an axis the two sets' coefficients differ by up to 0.3 × 10⁻⁶/K. Both sets were chosen by the learned potential PET-OMat, which gives 3.8 × 10⁻⁶/K for the mean coefficient, on a structure that the potential relaxed and DFT didn't.", "In the coarser set of wavevectors, the Grüneisen parameters of the groups of modes differ by up to 0.06, and their mean frequencies by up to 1%.", "No mode at these wavevectors has a negative Grüneisen parameter.", "In DFT the crystal has no imaginary mode at the wavevectors that were calculated for these numbers, near the volume that zero-point motion gives it. The electrons are smeared by 0.25 eV, which can hide an instability that comes from states near the Fermi level. The crystal is stable throughout the zone in the learned potential PET-OMat, on a structure that the potential relaxed and DFT didn't.", "A separate calculation of its harmonic spectrum, by frozen waves, found no imaginary mode at its own wavevectors.", "The remaining notes are on the crystal's structure and ground state.", "The lowest calculated mixture of competing phases rests on the fitted energy of Ti, with which that metal's compounds are usually off by 0.1 eV for each of its atoms, and seldom by over 0.3. Alloys and other metal-rich compounds of Ti are left out in r²SCAN+U, and one of them might lower the mixture.", "The crystal comes out as a metal with its U, which suits insulators: a U favours moments, and an order of charges or orbitals that would open a gap can be missed."]}, "run_times": {"this_property": ["The learned potential PET-OMat, relaxation, and quasi-harmonic phonons in supercells (6-atom unit cell): 74 s on 4 vCPUs (AMD EPYC).", "r²SCAN+U single point, 96 runs (spin-polarised): from 19 s (12 atoms, 900 k-points) to 5.9 min (72 atoms, 40 k-points) on 16 vCPUs, summing to 2.8 h.", "Together these used 45 vCPU-hours."]}}